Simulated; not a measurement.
{"formula": "Sc2Ti4Ga3N3", "space_group": "C2/c", "property": "band gap", "method": {"name": "HSE06, without phonons or spin–orbit coupling", "program": "dft", "known_error": "In our tests HSE06 closed several narrow gaps, of up to 0.3 eV, and an optical one of 0.75 eV. A zero can also be false where the real crystal has a lower symmetry."}, "notes": ["The calculation keeps the crystal's symmetry, so it could miss a gap that needs orbitals or charges to order, or atoms to pair."], "values": {"band_gap_eV": 0.0}, "structure": {"cell": {"a": 9.267, "b": 5.346, "c": 13.617, "beta": 103.2}, "sites": [["Sc", "8f", 0.0464, 0.081, 0.8982], ["Ti", "8f", 0.1098, 0.4112, 0.0797], ["Ti", "8f", 0.2261, 0.4191, 0.4203], ["Ga", "4e", 0, 0.478, 0.25], ["Ga", "8f", 0.2196, 0.1356, 0.2508], ["N", "4c", 0.25, 0.25, 0], ["N", "8f", 0.0838, 0.2513, 0.4999]], "relaxed_in": "r²SCAN", "starting_structure": "a calculated one from the Open Quantum Materials Database"}, "ground_state": {"method": "r²SCAN", "program": "dft", "energy_above_hull_meV_per_atom": 0, "band_gap_eV": 0.0, "magnetic_order": "none"}, "run_times": {"this_property": ["HSE06 single point with band energies (24 atoms, 50 k-points, bands at 13 k-points): 57 s on 16 vCPUs (AMD EPYC).", "HSE06 single point (24 atoms, 50 k-points): 42 s on 16 vCPUs (AMD EPYC).", "Together these used 26 vCPU-minutes."]}}